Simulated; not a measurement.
{"formula": "PdAsSe", "space_group": "P2_13", "property": "electric field gradients and quadrupole couplings", "method": {"name": "r²SCAN", "program": "dft", "known_error": "In our tests on 74 crystals, 83 quadrupole couplings of various elements lay typically 10% from the measured ones, and within 25% four times in five, though small ones can be far off."}, "notes": ["The gradients are for atoms at rest. Vzz is the tensor's principal value of largest size. A coupling is the size of eQVzz/h, for the isotope's tabulated quadrupole moment Q (Stone, IAEA, INDC(NDS)-0833, 2021)."], "caution": "Some of these results are doubtful; see the notes after them.", "structure": {"cell": {"a": 6.142}, "sites": [["Pd", "4a", 0.2422, 0.2422, 0.2422], ["As", "4a", 0.6348, 0.6348, 0.6348], ["Se", "4a", 0.8628, 0.8628, 0.8628]], "relaxed_in": "r²SCAN", "starting_structure": "a measured one from the Crystallography Open Database"}, "values": {"sites": {"Pd": {"Vzz_1e21_V_per_m2": null}, "As": {"Vzz_1e21_V_per_m2": 15.0, "asymmetry": 0.0, "Vzz_axis": "along ⟨111⟩ (towards a neighbouring Se)", "isotope": "75As", "quadrupole_coupling_size_MHz": 113, "highest_NQR_line_MHz": 56.4}, "Se": {"Vzz_1e21_V_per_m2": 13.2, "asymmetry": 0.0}}}, "ground_state": {"method": "r²SCAN", "program": "dft", "energy_above_hull_meV_per_atom": 0, "magnetic_order": "none"}, "notes_on_the_results": {"notes": ["In 10²¹ V/m², Vzz comes out as −1.76 (asymmetry 0.00) at Pd. That isn't given as a value, since it's what is left of large parts that cancel, on which our codes have disagreed.", "Among the atoms of As, Vzz lies along 4 different directions.", "By Löwdin's projections, As's p orbital along the axis of Vzz holds 0.89 electrons, and the two across it 1.16 each on average. These counts move charge from anions to cations, so they compare only between sites with like neighbours, and to about 0.03 electron. In our tests such counts followed large changes of a gradient, but not always those of about 10%.", "At Se, a coarser mesh of k-points may change the gradient by up to a quarter, or by 0.04 × 10²¹ V/m² where it is small.", "The remaining notes are on the crystal's structure and ground state.", "Learned potentials relaxed some other structures of this formula and put them higher, and DFT didn't calculate them, so one may still be lower."]}, "run_times": {"this_property": ["r²SCAN single point with electric field gradients, 2 runs (12 atoms): 26 s (432 k-points) and 38 s (864 k-points) on 4 vCPUs (AMD EPYC).", "r²SCAN single point (12 atoms, 432 k-points): 41 s on 4 vCPUs (AMD EPYC).", "Together these used 7.0 vCPU-minutes."]}}